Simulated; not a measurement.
{"formula": "BaTi5O11", "space_group": "P2_1/c", "property": "band gap under pressure", "method": {"name": "r²SCAN, from cells of slightly less and more volume with the shape and atoms relaxed, at 0 K", "program": "dft", "known_error": "In our tests of r²SCAN on nine mostly stiff crystals without moments, the gap's dE/d ln V was on average 1.0 eV from the measured one and its dE/dP 7 meV per GPa, though a soft crystal's error per GPa can be many times that."}, "notes": ["The remaining notes are on the crystal's structure and ground state.", "In a wide-gap oxide of Ti, V, Nb, Ta, Mo or W, the gap in r²SCAN is typically 0 to 15% below the measured edge of absorption, by our tests."], "caution": "Some of these results are doubtful; see the notes after them.", "values": {"gap_slope_with_pressure_meV_per_GPa": -6.1, "gap_slope_with_log_volume_eV": 0.85, "least_direct_gap_slope_with_log_volume_eV": 0.85, "hydrostatic_bulk_modulus_GPa": 139}, "structure": {"cell": {"a": 7.545, "b": 14.091, "c": 9.939, "beta": 130.28}, "sites": [["Ba", "4e", 0.0344, 0.0823, 0.2346], ["Ti", "4e", 0.0239, 0.661, 0.6559], ["Ti", "4e", 0.2395, 0.1758, 0.6894], ["Ti", "4e", 0.295, 0.6611, 0.0512], ["Ti", "4e", 0.4764, 0.5095, 0.7314], ["Ti", "4e", 0.4906, 0.1743, 0.07], ["O", "4e", 0.0195, 0.6037, 0.84], ["O", "4e", 0.0123, 0.7477, 0.0063], ["O", "4e", 0.2114, 0.5716, 0.6713], ["O", "4e", 0.2346, 0.2394, 0.8709], ["O", "4e", 0.2474, 0.0871, 0.0254], ["O", "4e", 0.2666, 0.7412, 0.8749], ["O", "4e", 0.2809, 0.0833, 0.5835], ["O", "4e", 0.2991, 0.5909, 0.2281], ["O", "4e", 0.4799, 0.2412, 0.2428], ["O", "4e", 0.4988, 0.0979, 0.9119], ["O", "4e", 0.5063, 0.5745, 0.1065]], "relaxed_in": "r²SCAN", "starting_structure": "a measured one from the Crystallography Open Database"}, "ground_state": {"method": "r²SCAN", "program": "dft", "energy_above_hull_meV_per_atom": 1, "band_gap_eV": 3.14, "magnetic_order": "none"}, "notes_on_the_results": {"notes": ["With 2% less and more volume (steps of 0.02 in ln V), and the shape and atoms relaxed, the pressure changes by +2.94 and −2.64 GPa, which is a bulk modulus of 139 GPa. Each 1% of volume changes a by 0.32%, b by 0.36% and c by 0.37%, and the angles too.", "The r²SCAN gap changes by −16 meV when squeezed and by +18 meV when stretched, so dE/d ln V is 0.85 eV and dE/dP is −6.1 meV per GPa.", "The gap stays direct, so the least direct gap has nearly the same slope.", "A slope of under 1 eV in the volume is within the method's error, so even its sign is unsure."]}, "run_times": {"this_property": ["r²SCAN relaxation in a fixed cell, 7 runs (68 atoms, 48 k-points): from 89 s (4 steps) to 2.7 min (7 steps) on 16 vCPUs (AMD EPYC), summing to 15 min.", "r²SCAN single point with band energies, 3 runs (68 atoms, 12 k-points): from 39 s (bands at 39 k-points) to 58 s (bands at 46 k-points) on 16 vCPUs (AMD EPYC), summing to 2.4 min.", "Together these used 4.6 vCPU-hours."]}}